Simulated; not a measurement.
{"case": "H as an interstitial at the interface of TiN(001) on Si(001)", "method": "The results below are calculated by density functional theory, and not measured. Each follows the name of its functional. The learned potential PET-MAD relaxed 235 starting structures. From its lowest, the roomiest holes and displacements of the best, r²SCAN in our DFT code (PAW, 500 eV, Gaussian smearing of 0.1 eV) relaxed 27 to 0.02 eV/Å on a shifted 3×3 k-mesh, and gave the listed sites' values on 5×5. The slab has a dipole correction. Its two ends are held, at the distance that PET-MAD's relaxation or else the clean cell gave, unless r²SCAN's stress across it was over 0.3 GPa and so reset that. HSE06, also in our DFT code, ran on the whole cell at r²SCAN's structures. Its value is its difference from r²SCAN on 2×2, added to r²SCAN's. Taking that on 2×2 with another shift instead moves the energies and shifts that are given by up to 0.08 eV. For 4 of HSE06's sites our DFT code warned that a state with a gap or unpaired electrons might lie lower, which wasn't pursued. Band edges are the bulk crystal's in the same functional, placed in the cell by the potential at its atoms. For the lower density, only each region's lowest site, and any undistorted rival of a distorted one, were relaxed again by r²SCAN in a wider cell, with spin where they had it and values on 3×3. The meshes leave a change of under about 0.03 eV between the densities unresolved. A site has spin only where a moment is given. Nothing has spin–orbit coupling.", "check_against_measurements": "This method failed its check against measurements: r²SCAN missed 14 segregation and partition energies at silicides and germanides by 0.46 eV (root mean square), against 0.28 eV for guessing zero, though nearly all of those rest on one study each and about half weren't at equilibrium. Its shifts at the lowest site missed 22 measured changes in the effective barrier, mostly at unknown densities of dopant, by 0.26 eV, against 0.29 eV for guessing no change, and had the right sign for only 11 of the 15 that were 0.1 eV or more. No measurement tested the segregation energy from the semiconductor's interior, which site is lowest, the barriers themselves, or any value in HSE06 or at the lower density.", "numerical_checks": "In 24 cases at contacts, r²SCAN single points in VASP came within 0.08 eV of our DFT code's for one segregation energy each and any shift, and a finer k-mesh moved those by up to 0.04 eV. A longer search found no lower site for that energy but for a form of Se in Si that only a dense sheet can take. A slab thinner by a fifth moved four dopants' energies at one contact by up to 0.07 eV from the semiconductor's interior and 0.13 eV from the metal's.", "limits": "This is one ordered interface at 0 K, with one dopant atom in each cell. It has no steps, dislocations, vacancies, clusters or second phases, which can dominate a real sample, and nothing tests whether so much of the dopant would dissolve.", "interface": "Calculated figures here are r²SCAN's, unless another method is named. TiN (rock salt, space group Fm-3m, with a = 4.23 Å before straining) is laid with its (001) face on Si(001), and its [1 0 0] direction along the semiconductor's [3 1 0]. The semiconductor has r²SCAN's own lattice, and the contact is strained to fit it, by +1.7% both along that direction and across it. That leaves it under a mean tension of 7.1 GPa, which a relaxed film lacks. That stress lowers a dopant's energy inside the contact by about 0.22 eV for each 5 Å³ that it adds, and does the opposite for one that shrinks the crystal. This orientation was picked because it fits a small cell, and needn't be the one in which a real film grows. The Si ends in a plane of 5 Si, with 2 bonds between those atoms. The next plane has 8 Ti and 8 N, and the one over it 8 Ti and 8 N. The bonds from the semiconductor to the contact, up to 1.2 times the sum of the covalent radii, are 6 Si–Ti of 2.56 to 2.91 Å and 2 Si–N of 1.84 to 1.86 Å. The slab has 30 Å of the semiconductor under 15 Å of the contact. The contact's far face is held on the strained crystal's sites, and is bare. Hydrogen closes every bond of the semiconductor's far face. The learned potential PET-MAD searched over where the contact begins and how the two lie, and r²SCAN relaxed 2 of its lowest structures. The lowest of those was taken. Short anneals with that potential then found no lower arrangement of the same atoms, and in r²SCAN another is only 0.18 eV higher. The search may have missed a lower structure, and kept only abrupt ones, so any mixing or further reaction of the two crystals is left out. The structure wasn't compared with a measured one.", "definitions": "The segregation energy is that of the cell with H on the lowest site found at the interface, less that with it on the lowest found in one side's interior, both as an interstitial. It is negative where the dopant prefers the interface, which reaches from about 3.0 Å under the boundary to 4.3 Å over it. The boundary is the height at which Si, below, meets TiN. The energies in sites count from that lowest site at the interface. Every cell is neutral and has one dopant, so in an interior too the dopants form a sheet. Its carriers can pass to the other side, 1 to 2 nm away, so that reference isn't a bulk crystal's at a set Fermi level. The shift is the doped cell's barrier for electrons less the clean cell's, from the electrostatic potential at the deep atoms of each side, so that it includes any band bending in the first 1 to 2 nm. The barrier for holes changes by as much the other way. A barrier lies between the Fermi level and a band edge of bulk Si, and is negative where the Fermi level is in that band. H was also tried in place of Si, with DFT only where the potential put that near the lowest. Sites that replace different atoms are compared at the chemical potentials that the crystals Si and TiN set. It wasn't tried in place of Ti or N, where it may lie lower.", "warnings": ["HSE06 had a coarse k-mesh here, on which other contacts' shifts were up to about 0.1 eV off.", "In r²SCAN the fit leaves TiN under a mean tension of 7.1 GPa, which can move a misfitting dopant's energy there by tenths of an eV from a relaxed film's.", "Some of these results are doubtful; see the notes after them."], "dopant_density_in_1e14_per_cm2": 1.35, "segregation_energy_eV": {"from the interior of Si": {"r2SCAN": -1.87, "HSE06": -1.99}, "from the interior of TiN": {"r2SCAN": -2.47, "HSE06": -2.32}}, "electron_barrier_shift_eV": {"r2SCAN": -0.02, "HSE06": -0.03}, "lowest_site_at_the_interface": {"relaxed_in": "r2SCAN", "place": "the interface", "sort": "as an interstitial", "height_over_the_boundary_A": -0.9, "neighbours": "1 Si at 1.55 Å and 1 Ti at 2.13 Å"}, "partition_energy_eV": {"inside TiN less inside Si": {"r2SCAN": 0.6, "HSE06": 0.33}}, "barriers_eV": {"r2SCAN": {"clean": {"for electrons": 0.54, "for holes": 0.24}, "doped": {"for electrons": 0.52, "for holes": 0.26}}, "HSE06": {"clean": {"for electrons": 0.68, "for holes": 0.47}, "doped": {"for electrons": 0.65, "for holes": 0.5}}}, "at_a_lower_density_in_r2SCAN": {"dopant_density_in_1e14_per_cm2": 0.67, "segregation_energy_eV": {"from the interior of Si": -1.81, "from the interior of TiN": -2.52}, "electron_barrier_shift_eV": -0.02, "neighbours_at_the_interface": "1 Si at 1.55 Å and 1 Ti at 2.17 Å"}, "sites": [{"relaxed_in": "r2SCAN", "place": "the interior of Si", "sort": "as an interstitial", "height_over_the_boundary_A": -13.9, "neighbours": "2 Si at 1.61 Å", "counts_as_the_interface": false, "energy_eV": {"r2SCAN": 1.87, "HSE06": 1.99}, "raises_the_upper_ends_levels_against_the_lowers_by_eV": {"r2SCAN": 0.52}}, {"relaxed_in": "r2SCAN", "place": "the interface", "sort": "as an interstitial", "height_over_the_boundary_A": -0.9, "neighbours": "1 Si at 1.55 Å and 1 Ti at 2.13 Å", "counts_as_the_interface": true, "energy_eV": {"r2SCAN": 0.0, "HSE06": 0.0}, "electron_barrier_shift_eV": {"r2SCAN": -0.02, "HSE06": -0.03}}, {"relaxed_in": "r2SCAN", "place": "the interface", "sort": "as an interstitial", "height_over_the_boundary_A": -0.8, "neighbours": "1 Si at 1.55 Å and 1 Ti at 2.10 Å", "largest_move_of_another_atom_A": 0.8, "counts_as_the_interface": true, "energy_eV": {"r2SCAN": 0.11, "HSE06": 0.1}, "electron_barrier_shift_eV": {"r2SCAN": -0.01, "HSE06": -0.01}}, {"relaxed_in": "r2SCAN", "place": "the interface", "sort": "as an interstitial", "height_over_the_boundary_A": -0.6, "neighbours": "1 Si at 1.56 Å and 1 Ti at 1.95 Å", "counts_as_the_interface": true, "energy_eV": {"r2SCAN": 0.13}, "electron_barrier_shift_eV": {"r2SCAN": 0.19}}, {"relaxed_in": "r2SCAN", "place": "the interface", "sort": "as an interstitial", "height_over_the_boundary_A": -0.5, "neighbours": "1 Si at 1.50 Å and 1 Ti at 1.83 Å", "counts_as_the_interface": true, "energy_eV": {"r2SCAN": 0.17}, "electron_barrier_shift_eV": {"r2SCAN": -0.13}}, {"relaxed_in": "r2SCAN", "place": "the interior of TiN", "sort": "as an interstitial", "height_over_the_boundary_A": 5.8, "neighbours": "1 N at 1.04 Å and 3 Ti at 1.95 to 1.97 Å", "counts_as_the_interface": false, "energy_eV": {"r2SCAN": 2.47, "HSE06": 2.32}}, {"relaxed_in": "r2SCAN", "place": "the interior of TiN", "sort": "as an interstitial", "height_over_the_boundary_A": 8.5, "neighbours": "4 Ti at 1.79 to 1.82 Å", "counts_as_the_interface": false, "energy_eV": {"r2SCAN": 2.49}}], "change_in_an_electrons_potential_energy": {"about": "In r²SCAN, with the dopant on that lowest site: the median over the other atoms in slices of 4 Å, against the deep atoms of Si.", "height_over_the_boundary_A": [-30, -26, -21, -18, -15, -11, -6, -2, 2, 6, 11, 15], "eV": [0.0, 0.0, 0.0, 0.0, 0.0, 0.0, 0.0, 0.01, 0.03, 0.02, 0.02, 0.02]}, "structures": {"about": "Cartesian positions in Å, both relaxed in r²SCAN. The doped one has the lowest site at the interface, and began from PET-MAD's relaxed structure. Atoms count from 1.", "cell": [[3.8496, 7.6993, 0.0], [-7.6993, 3.8496, 0.0], [0.0, 0.0, 61.0836]], "boundary_z": 38.74, "held_atoms": [1, 2, 9, 10, 17, 18, 25, 26, 33, 34, 41, 42, 43, 44, 45, 46, 47, 48, 49, 50, 180, 181, 182, 183, 190, 191, 192, 193, 200, 201, 202, 203, 210, 211, 212, 213, 220, 221, 222, 223, 230, 231, 232, 233, 240, 241, 242, 243, 250, 251, 252, 253], "clean": ["Si 1.914 4.133 7.873", "Si -3.861 3.785 9.159", "Si -3.861 5.714 10.517", "Si -1.936 1.902 11.876", "Si -1.936 3.827 13.236", "Si -3.861 11.524 14.596", "Si -0.011 1.899 15.957", "Si -1.936 9.599 17.317", "Si 1.914 7.982 7.873", "Si -3.861 7.634 9.159", "Si -3.861 9.564 10.517", "Si -1.936 5.752 11.876", "Si -1.936 7.677 13.236", "Si -0.011 3.824 14.596", "Si -0.011 5.749 15.957", "Si -5.786 5.750 17.317", "Si -1.936 4.133 7.873", "Si -3.861 11.484 9.159", "Si -0.011 1.864 10.517", "Si -1.936 9.601 11.876", "Si -5.786 3.827 13.236", "Si -0.011 7.674 14.596", "Si -0.011 9.599 15.957", "Si 1.914 5.750 17.317", "Si -1.936 7.982 7.873", "Si -0.011 3.785 9.159", "Si -0.011 5.714 10.518", "Si -5.786 5.752 11.876", "Si 1.914 3.827 13.236", "Si -3.861 3.824 14.596", "Si -3.861 5.749 15.957", "Si -1.936 1.900 17.317", "Si -5.786 4.133 7.873", "Si -0.011 7.634 9.159", "Si -0.011 9.563 10.517", "Si 1.914 5.752 11.876", "Si 1.914 7.677 13.236", "Si -3.861 7.674 14.596", "Si -3.861 9.599 15.957", "Si -1.936 5.750 17.317", "H 1.915 5.606 7.671", "H -5.786 7.416 6.500", "H -1.936 1.756 7.670", "H 1.914 7.415 6.500", "H -1.935 3.566 6.500", "H -1.937 5.606 7.671", "H -1.935 9.455 7.669", "H -1.936 7.415 6.500", "H -5.785 5.606 7.670", "H -5.785 3.566 6.500", "Si -5.786 3.825 18.677", "Si -0.011 7.674 20.039", "Si -0.011 9.599 21.399", "Si 1.915 5.751 22.760", "Si 1.915 7.676 24.121", "Si -3.861 7.675 25.482", "Si -3.862 9.599 26.844", "Si -1.931 5.741 28.196", "Si -1.934 7.659 29.558", "Si -0.016 3.816 30.934", "Si 1.914 3.825 18.678", "Si -3.861 3.825 20.038", "Si -3.861 5.749 21.398", "Si -1.936 1.901 22.760", "Si -1.936 3.825 24.122", "Si -3.859 11.525 25.483", "Si -0.005 1.902 26.842", "Si -1.939 9.595 28.207", "Si -5.783 3.824 29.566", "Si -0.009 7.675 30.918", "Si 1.913 7.675 18.677", "Si -3.861 7.674 20.038", "Si -3.861 9.600 21.397", "Si -1.937 5.749 22.760", "Si -1.938 7.676 24.118", "Si -0.008 3.824 25.478", "Si -0.011 5.751 26.834", "Si -5.781 5.755 28.209", "Si 1.908 3.840 29.565", "Si -3.853 3.817 30.923", "Si -1.936 3.825 18.677", "Si 3.838 7.675 20.037", "Si -0.012 1.901 21.398", "Si -1.937 9.600 22.758", "Si -5.787 3.825 24.118", "Si -0.014 7.677 25.477", "Si -0.017 9.600 26.839", "Si 1.908 5.758 28.200", "Si 1.912 7.689 29.554", "Si -3.861 7.680 30.913", "Si -1.936 7.675 18.678", "Si -0.011 3.826 20.038", "Si -0.011 5.750 21.400", "Si -5.786 5.750 22.758", "Si -5.783 7.674 24.118", "Si -3.864 3.826 25.480", "Si -3.860 5.749 26.842", "Si -1.937 1.904 28.191", "Si -1.932 3.818 29.560", "Si 3.833 7.691 30.916", "Si -0.006 5.750 32.273", "Si -5.789 5.695 33.697", "Si -5.741 7.621 35.017", "Si -3.733 3.901 36.482", "Si -2.963 5.871 37.786", "Si -0.008 9.591 32.292", "Si 1.953 5.672 33.599", "Si 1.962 7.546 34.968", "Si -3.819 7.685 36.459", "Si -4.519 9.461 37.886", "Si -3.897 5.752 32.265", "Si -1.945 1.863 33.666", "Si -1.974 3.901 34.882", "Si 3.793 7.596 36.510", "Si -0.721 1.951 37.392", "Si -3.832 9.616 32.261", "Si -1.969 5.829 33.581", "Si -1.963 7.769 34.954", "Si -0.063 3.838 36.191", "Si -0.361 5.757 37.490", "Si -0.013 1.894 32.314", "Si -1.927 9.694 33.662", "Si -5.761 3.837 35.187", "Si -0.009 7.681 36.215", "Si -3.103 1.850 37.394", "Ti -3.265 11.116 39.940", "N -3.273 6.156 39.576", "Ti -4.254 9.092 41.889", "N -4.216 4.264 41.935", "Ti -5.172 7.151 44.004", "N -1.339 10.040 44.079", "Ti -2.174 8.205 39.939", "N -2.282 3.321 39.925", "Ti -3.243 6.187 41.915", "N 0.590 9.084 41.991", "Ti -4.233 4.269 44.041", "N -0.373 7.150 44.073", "Ti 0.635 9.079 39.910", "N 0.604 4.201 39.901", "Ti -0.355 7.158 41.972", "N -0.377 2.329 41.990", "Ti -1.345 5.231 44.060", "N 2.508 8.107 44.085", "Ti 1.414 6.198 39.751", "N -6.136 5.215 39.842", "Ti 0.592 4.277 41.978", "N -3.269 11.005 41.937", "Ti -0.367 2.331 44.083", "N -4.231 9.076 44.028", "Ti -5.302 7.080 39.928", "N -1.349 10.057 39.869", "Ti -6.168 5.240 41.971", "N -2.304 8.118 41.919", "Ti -3.266 10.995 44.045", "N -3.260 6.191 44.039", "Ti -4.230 4.161 39.938", "N -0.396 7.240 39.908", "Ti -1.325 10.029 41.971", "N -1.330 5.224 41.949", "Ti -2.305 8.112 44.018", "N -2.299 3.304 44.088", "Ti -1.272 5.145 39.907", "N 2.490 8.087 39.914", "Ti -2.272 3.283 42.001", "N 1.547 6.181 41.914", "Ti 0.589 9.085 44.088", "N 0.589 4.263 44.076", "Ti -0.381 2.341 39.912", "N -4.165 9.104 39.673", "Ti 2.481 8.090 41.983", "N -5.184 7.148 41.913", "Ti 1.546 6.180 44.089", "N -6.149 5.225 44.077", "Ti -6.142 5.226 46.181", "N -2.302 8.113 46.146", "Ti -3.265 11.001 48.260", "N -3.265 6.190 48.271", "Ti -4.226 9.077 50.367", "N -4.226 4.264 50.373", "Ti -5.188 7.151 52.482", "N -1.338 10.038 52.482", "Ti -6.150 5.226 54.584", "N -2.300 8.113 54.584", "Ti -1.346 10.042 46.184", "N -1.339 5.227 46.161", "Ti -2.299 8.114 48.263", "N -2.303 3.304 48.284", "Ti -3.263 6.188 50.359", "N 0.586 9.075 50.373", "Ti -4.225 4.263 52.482", "N -0.376 7.151 52.482", "Ti -1.338 10.038 54.584", "N -1.338 5.226 54.584", "Ti -2.306 3.307 46.174", "N 1.550 6.188 46.165", "Ti 0.587 9.073 48.261", "N 0.589 4.264 48.280", "Ti -0.374 7.151 50.381", "N -0.375 2.339 50.373", "Ti -1.338 5.226 52.482", "N 2.512 8.113 52.482", "Ti -2.300 3.301 54.584", "N 1.549 6.188 54.584", "Ti 2.517 8.108 46.173", "N -5.186 7.152 46.142", "Ti 1.548 6.187 48.251", "N -6.147 5.226 48.279", "Ti 0.587 4.264 50.379", "N -3.262 11.000 50.373", "Ti -0.376 2.339 52.482", "N -4.225 9.076 52.482", "Ti 2.512 8.113 54.584", "N -5.188 7.151 54.584", "Ti -4.223 9.068 46.177", "N -4.225 4.265 46.152", "Ti -5.189 7.150 48.266", "N -1.340 10.038 48.279", "Ti -6.152 5.225 50.368", "N -2.301 8.113 50.373", "Ti -3.263 11.000 52.482", "N -3.263 6.188 52.482", "Ti -4.225 9.076 54.584", "N -4.225 4.264 54.584", "Ti -3.266 6.192 46.184", "N 0.586 9.075 46.175", "Ti -4.225 4.263 48.262", "N -0.379 7.150 48.282", "Ti -1.337 10.037 50.367", "N -1.339 5.226 50.372", "Ti -2.300 8.113 52.482", "N -2.300 3.301 52.482", "Ti -3.263 6.188 54.584", "N 0.587 9.076 54.584", "Ti -0.383 7.153 46.168", "N -0.375 2.338 46.175", "Ti -1.338 5.227 48.262", "N 2.513 8.112 48.284", "Ti -2.300 3.300 50.382", "N 1.549 6.188 50.369", "Ti 0.587 9.076 52.482", "N 0.587 4.263 52.482", "Ti -0.376 7.151 54.584", "N -0.376 2.339 54.584", "Ti 0.592 4.261 46.172", "N -3.265 10.998 46.151", "Ti -0.376 2.342 48.261", "N -4.224 9.073 48.274", "Ti 2.510 8.113 50.382", "N -5.187 7.150 50.374", "Ti 1.549 6.188 52.482", "N -6.150 5.226 52.482", "Ti 0.587 4.264 54.584", "N -3.263 11.000 54.584"], "doped": ["Si 1.914 4.133 7.802", "Si -3.861 3.785 9.088", "Si -3.873 5.714 10.447", "Si -1.952 1.900 11.806", "Si -1.961 3.825 13.167", "Si -3.889 11.520 14.528", "Si -0.050 1.896 15.889", "Si -1.978 9.594 17.250", "Si 1.914 7.982 7.802", "Si -3.861 7.634 9.087", "Si -3.873 9.563 10.446", "Si -1.952 5.750 11.807", "Si -1.961 7.675 13.167", "Si -0.040 3.821 14.528", "Si -0.050 5.745 15.889", "Si -5.827 5.745 17.250", "Si -1.936 4.133 7.802", "Si -3.861 11.484 9.087", "Si -0.024 1.864 10.447", "Si -1.952 9.599 11.806", "Si -5.811 3.825 13.167", "Si -0.040 7.671 14.528", "Si -0.050 9.595 15.889", "Si 1.872 5.745 17.250", "Si -1.936 7.982 7.801", "Si -0.011 3.785 9.088", "Si -0.023 5.714 10.447", "Si -5.801 5.750 11.806", "Si 1.888 3.825 13.167", "Si -3.889 3.821 14.528", "Si -3.899 5.746 15.889", "Si -1.978 1.895 17.250", "Si -5.786 4.133 7.802", "Si -0.011 7.634 9.087", "Si -0.024 9.563 10.447", "Si 1.898 5.750 11.806", "Si 1.888 7.674 13.167", "Si -3.889 7.671 14.528", "Si -3.899 9.595 15.889", "Si -1.978 5.745 17.250", "H 1.915 5.606 7.600", "H -5.786 7.416 6.429", "H -1.936 1.756 7.598", "H 1.914 7.415 6.429", "H -1.935 3.566 6.429", "H -1.937 5.606 7.600", "H -1.935 9.455 7.598", "H -1.936 7.415 6.429", "H -5.785 5.606 7.599", "H -5.785 3.566 6.429", "Si -5.837 3.820 18.611", "Si -0.066 7.668 19.972", "Si -0.076 9.593 21.333", "Si 1.847 5.743 22.695", "Si 1.837 7.668 24.057", "Si -3.941 7.665 25.418", "Si -3.953 9.590 26.781", "Si -2.026 5.728 28.132", "Si -2.041 7.647 29.488", "Si -0.123 3.801 30.879", "Si 1.862 3.820 18.611", "Si -3.915 3.818 19.972", "Si -3.925 5.742 21.333", "Si -2.004 1.893 22.695", "Si -2.014 3.817 24.057", "Si -3.941 11.516 25.419", "Si -0.097 1.893 26.780", "Si -2.032 9.586 28.142", "Si -5.884 3.813 29.505", "Si -0.121 7.658 30.847", "Si 1.862 7.669 18.611", "Si -3.916 7.668 19.972", "Si -3.926 9.593 21.332", "Si -2.004 5.741 22.695", "Si -2.015 7.667 24.054", "Si -0.088 3.815 25.415", "Si -0.101 5.741 26.771", "Si -5.875 5.744 28.147", "Si 1.802 3.827 29.505", "Si -3.960 3.807 30.869", "Si -1.987 3.820 18.611", "Si 3.783 7.669 19.971", "Si -0.076 1.894 21.333", "Si -2.005 9.592 22.693", "Si -5.866 3.817 24.054", "Si -0.094 7.667 25.414", "Si -0.106 9.591 26.776", "Si 1.814 5.746 28.138", "Si 1.810 7.677 29.493", "Si -3.967 7.669 30.848", "Si -1.988 7.669 18.611", "Si -0.066 3.819 19.972", "Si -0.076 5.743 21.334", "Si -5.854 5.742 22.693", "Si -5.861 7.666 24.054", "Si -3.946 3.816 25.415", "Si -3.952 5.738 26.778", "Si -2.031 1.894 28.131", "Si -2.037 3.807 29.503", "Si 3.730 7.679 30.856", "Si -0.127 5.741 32.213", "Si -5.900 5.695 33.643", "Si -5.898 7.636 34.956", "Si -3.859 3.859 36.432", "Si -3.117 5.853 37.709", "Si -0.129 9.568 32.222", "Si 1.831 5.672 33.532", "Si 1.829 7.528 34.923", "Si -3.970 7.650 36.372", "Si -4.388 9.489 37.802", "Si -4.007 5.749 32.210", "Si -2.075 1.833 33.599", "Si -2.121 3.866 34.810", "Si 3.710 7.632 36.414", "Si -0.813 1.946 37.378", "Si -3.947 9.603 32.197", "Si -2.085 5.813 33.533", "Si -2.076 7.754 34.910", "Si -0.226 3.814 36.124", "Si -0.738 5.712 37.374", "Si -0.128 1.877 32.261", "Si -2.046 9.671 33.596", "Si -5.859 3.821 35.107", "Si -0.133 7.649 36.202", "Si -3.207 1.821 37.371", "Ti -3.230 11.113 39.951", "N -3.274 6.162 39.527", "Ti -4.213 9.079 41.907", "N -4.198 4.266 41.929", "Ti -5.164 7.159 44.002", "N -1.323 10.043 44.075", "Ti -2.137 8.178 39.934", "N -2.263 3.325 39.912", "Ti -3.225 6.177 41.917", "N 0.609 9.087 41.989", "Ti -4.217 4.273 44.044", "N -0.360 7.155 44.077", "Ti 0.644 9.084 39.905", "N 0.629 4.232 39.871", "Ti -0.358 7.146 41.967", "N -0.360 2.337 41.984", "Ti -1.320 5.237 44.064", "N 2.526 8.115 44.086", "Ti 1.495 6.267 39.913", "N -6.125 5.220 39.837", "Ti 0.587 4.251 41.974", "N -3.247 11.005 41.940", "Ti -0.355 2.334 44.080", "N -4.212 9.077 44.032", "Ti -5.290 7.084 39.920", "N -1.333 10.053 39.869", "Ti -6.136 5.244 41.968", "N -2.283 8.118 41.914", "Ti -3.249 10.998 44.044", "N -3.245 6.193 44.034", "Ti -4.205 4.159 39.925", "N -0.345 7.209 39.897", "Ti -1.298 10.035 41.971", "N -1.315 5.230 41.946", "Ti -2.294 8.118 44.007", "N -2.283 3.307 44.086", "Ti -1.223 5.151 39.871", "N 2.520 8.092 39.908", "Ti -2.258 3.311 41.995", "N 1.567 6.193 41.936", "Ti 0.601 9.085 44.088", "N 0.604 4.268 44.076", "Ti -0.380 2.324 39.898", "N -4.155 9.109 39.562", "Ti 2.517 8.134 41.997", "N -5.164 7.152 41.908", "Ti 1.569 6.186 44.048", "N -6.134 5.228 44.074", "Ti -6.133 5.228 46.179", "N -2.290 8.116 46.140", "Ti -3.256 11.004 48.258", "N -3.256 6.193 48.270", "Ti -4.221 9.077 50.359", "N -4.222 4.265 50.372", "Ti -5.188 7.151 52.482", "N -1.338 10.038 52.482", "Ti -6.150 5.226 54.584", "N -2.300 8.113 54.584", "Ti -1.331 10.040 46.180", "N -1.327 5.230 46.161", "Ti -2.290 8.118 48.262", "N -2.294 3.306 48.284", "Ti -3.259 6.188 50.360", "N 0.590 9.076 50.372", "Ti -4.225 4.263 52.482", "N -0.376 7.151 52.482", "Ti -1.338 10.038 54.584", "N -1.338 5.226 54.584", "Ti -2.290 3.313 46.172", "N 1.560 6.191 46.154", "Ti 0.596 9.077 48.257", "N 0.597 4.266 48.278", "Ti -0.372 7.151 50.374", "N -0.371 2.340 50.373", "Ti -1.338 5.226 52.482", "N 2.512 8.113 52.482", "Ti -2.300 3.301 54.584", "N 1.549 6.188 54.584", "Ti 2.523 8.111 46.174", "N -5.174 7.154 46.139", "Ti 1.557 6.192 48.260", "N -6.139 5.229 48.278", "Ti 0.590 4.265 50.373", "N -3.259 11.001 50.372", "Ti -0.376 2.339 52.482", "N -4.225 9.076 52.482", "Ti 2.512 8.113 54.584", "N -5.188 7.151 54.584", "Ti -4.211 9.073 46.185", "N -4.213 4.268 46.150", "Ti -5.183 7.151 48.262", "N -1.333 10.039 48.279", "Ti -6.147 5.227 50.369", "N -2.297 8.114 50.374", "Ti -3.263 11.000 52.482", "N -3.263 6.188 52.482", "Ti -4.225 9.076 54.584", "N -4.225 4.264 54.584", "Ti -3.255 6.199 46.181", "N 0.598 9.079 46.174", "Ti -4.218 4.264 48.259", "N -0.370 7.152 48.281", "Ti -1.332 10.039 50.370", "N -1.334 5.227 50.371", "Ti -2.300 8.113 52.482", "N -2.300 3.301 52.482", "Ti -3.263 6.188 54.584", "N 0.587 9.076 54.584", "Ti -0.370 7.151 46.178", "N -0.363 2.342 46.172", "Ti -1.329 5.227 48.258", "N 2.521 8.113 48.282", "Ti -2.295 3.303 50.383", "N 1.553 6.189 50.372", "Ti 0.587 9.076 52.482", "N 0.587 4.263 52.482", "Ti -0.376 7.151 54.584", "N -0.376 2.339 54.584", "Ti 0.607 4.267 46.175", "N -3.252 11.002 46.150", "Ti -0.369 2.341 48.261", "N -4.217 9.075 48.271", "Ti 2.515 8.115 50.380", "N -5.183 7.152 50.373", "Ti 1.549 6.188 52.482", "N -6.150 5.226 52.482", "Ti 0.587 4.264 54.584", "N -3.263 11.000 54.584", "H 1.782 5.876 37.841"]}, "notes_on_the_results": {"warnings": ["On some of the other sites r²SCAN's Fermi level reaches a band edge, which limits their shifts."]}, "run_times": ["r²SCAN relaxation in our DFT code, 29 runs (253 to 254 atoms): 450 to 1,730 s each on 16 vCPUs (AMD EPYC).", "search of the dopant's sites with the learned potential PET-MAD (253 atoms): 835 s on 16 vCPUs (Intel Xeon).", "r²SCAN single point in our DFT code, 11 runs (2 to 254 atoms): 3 to 216 s each on 16 vCPUs (AMD EPYC).", "r²SCAN relaxation in our DFT code, 6 runs (254 to 507 atoms): 919 to 1,882 s each on 32 vCPUs (AMD EPYC).", "r²SCAN single point in our DFT code, 10 runs (253 to 506 atoms): 480 to 878 s each on 32 vCPUs (AMD EPYC).", "HSE06 single point in our DFT code, 10 runs (253 to 254 atoms): 313 to 489 s each on 32 vCPUs (AMD EPYC).", "run in our DFT code that needed a larger machine, 3 runs (507 atoms): 1,097 to 1,512 s each on 32 vCPUs (AMD EPYC).", "r²SCAN single point in our DFT code, 3 runs (507 atoms): 1,162 to 1,416 s each on 60 vCPUs (AMD EPYC, Intel Xeon).", "run in our DFT code that needed a larger machine (507 atoms): 1,172 s on 60 vCPUs (Intel Xeon).", "r²SCAN band edges of a bulk crystal in our DFT code, 2 runs (2 atoms): 5 s each on 16 vCPUs (AMD EPYC).", "HSE06 band edges of a bulk crystal in our DFT code (2 atoms): 7 s on 16 vCPUs (AMD EPYC)."]}